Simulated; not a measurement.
{"formula": "K2V8O21", "space_group": "C2/m", "property": "refractive index and optical absorption", "method": {"name": "r²SCAN by independent particles, moved to HSE06's gap, without excitons, local fields, phonons or spin–orbit coupling", "program": "dft", "known_error": "In our tests on 54 crystals with direct gaps over 1.2 eV, it missed the refractive index measured below the gap by 3% on average, while Abbe numbers were about a quarter too high, and absorption near the edge was often only half the measured."}, "notes": ["The onsets share the error of HSE06's gap. In our tests on 25 oxides of early transition metals to which it gave 2 to 4 eV, HSE06 missed the measured gap, mostly an edge of absorption, by 0.4 eV on average, and was usually too wide.", "Coordinates of k are in the reciprocal axes of the conventional cell.", "The remaining notes are on the crystal's structure and ground state.", "The gap in r²SCAN is typically 20 to 30% too narrow, by our tests."], "structure": {"cell": {"a": 15.081, "b": 3.552, "c": 14.81, "beta": 91.24}, "sites": [["K", "4i", 0.4732, 0, 0.6881], ["V", "4i", 0.0896, 0, 0.9243], ["V", "4i", 0.1683, 0, 0.5208], ["V", "4i", 0.189, 0, 0.7289], ["V", "4i", 0.3117, 0, 0.9274], ["O", "2a", 0, 0, 0], ["O", "4i", 0.044, 0, 0.8254], ["O", "4i", 0.0943, 0, 0.442], ["O", "4i", 0.1127, 0, 0.6221], ["O", "4i", 0.1941, 0, 0.0342], ["O", "4i", 0.2132, 0, 0.8587], ["O", "4i", 0.2846, 0, 0.6865], ["O", "4i", 0.2912, 0, 0.4725], ["O", "4i", 0.3387, 0, 0.261], ["O", "4i", 0.3831, 0, 0.0492], ["O", "4i", 0.3876, 0, 0.8557]], "relaxed_in": "r²SCAN", "starting_structure": "a calculated one from the Materials Project"}, "values": {"refractive_index_at_long_wavelengths": 2.28, "electronic_permittivity": 5.18, "refractive_index_at_589_nm": 2.44, "refractive_index_at_589_nm_by_polarisation": {"at 19° from a": 2.31, "at 18° from c": 2.41, "along b": 2.59}, "birefringence_at_long_wavelengths": 0.158, "birefringence_at_589_nm": 0.288, "abbe_number": null, "onset_of_direct_absorption_at_1_per_μm_eV": 2.68, "onset_above_band_gap_eV": 0.3, "onset_of_direct_absorption_at_10_per_μm_eV": 3.1, "direct_absorption_at_589_nm_per_μm": 0, "efficiency_of_an_ideal_solar_cell_0.5_μm_thick_by_direct_absorption_percent": 7.6}, "ground_state": {"method": "r²SCAN", "program": "dft", "energy_above_hull_meV_per_atom": 6, "magnetic_order": "none"}, "notes_on_the_results": {"notes": ["Every transition is moved up by 0.95 eV, which makes the least direct gap 2.68 eV, as in HSE06. The band gap in HSE06 is 2.38 eV, and without phonons nothing is absorbed between the two.", "The transition across r²SCAN's least direct gap, at the zone-boundary point k = (1, 0, −0.5), is weak: its Kane energy 2|p|²/m is 0.29 eV, as a mean over polarisations. The first transition at that point whose mean Kane energy is 1 eV or more lies 0.46 eV higher.", "Some polarisation reaches 1 per μm at 2.68 eV, and at 3.35 eV all of them do, a spread of 0.67 eV. The first polarisation lies along b and the last at 21° from c, 90° apart. In between, the strongest absorption falls back to 1.9 per μm, at 2.92 eV.", "Up to 10 eV, the mean ε₂, smoothed by 0.1 eV, has peaks of 3.1 at 3.2 eV, 5.4 at 5.1 eV, 6.6 at 6.6 eV and 5.5 at 8.2 eV.", "The mean index rises by 0.1895 from 656 to 486 nm, for an Abbe number of 7.6, which doesn't count, since the crystal absorbs at or near those wavelengths.", "Sunlight (AM1.5G) offers 7.7 mA/cm² above the band gap of 2.38 eV, of which a film 500 nm thick on a mirror, with no reflection at its front, absorbs 4.0 by direct transitions. With only the radiative loss of a perfect absorber with that gap, a film's efficiency would be 7.6%. With so indirect a gap a real film also absorbs with a phonon's help, as silicon does, and could be far more efficient."]}, "run_times": {"this_property": ["HSE06 single point with band energies (31 atoms, 40 k-points, bands at 5 k-points): 63 s on 32 vCPUs (AMD EPYC).", "r²SCAN single point with independent-particle optics (31 atoms, 40 k-points, 128 empty bands, k·p interpolation between the k-points): 18 min on 4 vCPUs (AMD EPYC).", "r²SCAN single point with independent-particle optics (31 atoms, 40 k-points, 1 k-point for the optics, 83 empty bands): 21 s on 16 vCPUs (AMD EPYC).", "Together these used 1.9 vCPU-hours."]}}